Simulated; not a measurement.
{"formula": "CePtBr6", "space_group": "C2/m", "property": "Bader charges", "method": {"name": "r²SCAN+rVV10, with Bader's analysis of the density", "program": "our DFT code", "known_error": "In our tests on over 100 crystals, our DFT code's and VASP's mean charges of an element differed by 0.01 e in the median, and by about 0.3 e at most, in perchlorates, where our DFT code's match a calculation with all the electrons."}, "notes": ["Sites are numbered by element in the order of the structure's list, and are given only where an element's atoms differ by 0.05 e or more.", "A Bader charge is not an oxidation state: in a salt it's usually smaller, and in an alloy it also counts how the atoms share the space.", "Our own script averages the atoms' charges, and gives any maximum of the density on a bond between two like atoms of a non-metal or metalloid to those atoms.", "The values leave out spin–orbit coupling.", "The remaining notes are on the crystal's structure and ground state.", "r²SCAN leaves the 4f electron of trivalent Ce at the Fermi level, which can make an insulator a metal. A partly filled 4f shell has several states in r²SCAN, and a calculation can end in one that is up to 0.1 eV per atom above the lowest.", "With spin–orbit coupling a gap in r²SCAN+rVV10 is usually too narrow, so it needn't be nearer the real one than the gap without."], "caution": "The crystal's structure or ground state is in some doubt; see the notes after the results.", "values": {"mean_charges_e": {"Ce": 2.01, "Pt": 0.34, "Br": -0.39}, "charges_of_unlike_sites_e": {"Br1": -0.48, "Br2": -0.35}, "mean_basin_volumes_Å3": {"Ce": 19.0, "Pt": 20.9, "Br": 36.1}}, "structure": {"cell": {"a": 7.028, "b": 11.042, "c": 6.751, "beta": 100.52}, "sites": [["Ce", "2a", 0, 0, 0], ["Pt", "2c", 0, 0, 0.5], ["Br", "4i", 0.3587, 0, 0.225], ["Br", "8j", 0.144, 0.1619, 0.7289]], "relaxed_in": "r²SCAN+rVV10", "starting_structure": "a calculated one from the Alexandria database"}, "ground_state": {"method": "r²SCAN+rVV10", "program": "our DFT code", "energy_above_hull_meV_per_atom": 119, "magnetic_order": "none"}, "notes_on_the_results": {"notes": ["The remaining notes are on the crystal's structure and ground state.", "In our tests on compounds of Rh, Ir, Pd, Pt or Au with oxygen or a halogen, so narrow a gap in r²SCAN+rVV10 was typically 45 to 65% narrower than HSE06's, which may itself be too wide.", "Its Ce comes out tetravalent, with no moment, which is doubtful in a compound without N, O, F or Cl: in our tests Ce was trivalent in all 30 such compounds that had a gap and a measured structure, though most of their formulas ask for that. So the real crystal, if it exists, may have moments on Ce, and then a narrower gap or none, whatever the method's usual error."]}, "run_times": {"this_property": ["Our DFT code, r²SCAN+rVV10 single point with Bader charges (8 atoms, 180 k-points): 98 s on 4 vCPUs (Intel Xeon)."]}}